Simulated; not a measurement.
{"material": "amorphous SiO₂/largely crystalline HfO₂ with an oxide layer of 75% Ca and 25% Sr", "family": "dipole layers between amorphous silica and largely crystalline hafnia", "design": {"dopant": "Sr", "codopant": "Ca", "share": 75}, "added_cations_1e14_per_cm2": {"Ca": 5.44, "Sr": 1.81}, "method": "Learned potentials made this structure. NEP89 quenched the two films, and PET-MAD relaxed them, and then, with every mass set to 25 u, melted the middle of the stack at 5000 K, held it at 3200 K for 4.5 ps, cooled it to 1400 K in 9 ps and then to 100 K, and relaxed it. r²SCAN at 500 eV (PAW, Γ point, dipole correction) then relaxed it for up to 12 steps, towards 0.12 eV/Å. Atoms tagged 0 stayed where the potentials put them, and those tagged 2 moved as one body. The undoped stacks' and crystalline oxides' values were calculated beforehand in the DFT code, with the same PAW files. A threshold shift is the vacuum step of a blank, which is the same stack with a layer of HfO₂, less this stack's.", "check_against_measurements": "This method missed its check: for six elements, differences between mean shifts were 0.32 V off, where 0.25 was allowed and predicting no change gives 0.44. That supports a large change's direction, and not its size. The other quantities are unchecked. No measured shift was compared for Ca. Measured with Sr alone, in other stacks: the most negative of five caps of unknown dose (Kirsch et al., Applied Physics Letters, 2008), whose shifts were 0.25 to 0.6 V in size (Sivasubramani et al., VLSI Symposium 2007).", "limits": "There is no silicon channel, gate metal or fixed charge, and the layer was put at the interface by hand. The potentials have no explicit long-range electrostatics. PET-MAD's energies favour large dipoles more than r²SCAN's do, so it probably exaggerates differences between layers. The slab's free faces can set its gap. The melt's height is fixed by an assumed volume for each oxide, which the added thickness mostly repeats.", "note": "This is one small glass. Its step scatters from glass to glass by 0.6 to 1.2 V, depending on the layer, so only the mean of many is a prediction. A state's shares are as the DFT code divides it among the atoms, and another division would give other shares.", "zero_of_the_shifts": "The blank only adds HfO₂ to HfO₂, which should shift nothing, yet its vacuum step lies 0.26 ± 0.05 V from that of the stack with no layer, for an unknown cause. So the zero of these shifts is unsure by about that much, and those from the blank were mostly more negative than the measured ones.", "threshold_shift_of_all_cells_V": {"mean": -0.994, "standard_error": 0.088, "cells": 128, "mean_from_the_stack_with_no_layer": -0.729}, "r2SCAN": {"vacuum_step_hafnia_less_silica_eV": -1.13, "slab_gap_eV": 4.119, "highest_filled_state_shares": {"O": 0.95, "Si": 0.0, "Hf": 0.04, "Ca": 0.0, "Sr": 0.0}, "lowest_empty_state_shares": {"O": 0.46, "Si": 0.0, "Hf": 0.5, "Ca": 0.04, "Sr": 0.0}, "threshold_shift_V": -0.646, "largest_force_left_eV_per_angstrom": 0.058, "dopants": {"Ca": {"effective_coordination_number": 5.36, "oxygen_bond_angstrom": 2.4, "share_of_its_oxygens_on_Si": 0.61, "share_of_its_oxygens_on_Hf": 0.61}, "Sr": {"effective_coordination_number": 5.11, "oxygen_bond_angstrom": 2.538, "share_of_its_oxygens_on_Si": 1.0, "share_of_its_oxygens_on_Hf": 0.1}}, "Si_O_Si_bridges": 37, "oxygens_on_one_Si": 22, "O_O_bonds": 0}, "structure_from_the_learned_potentials": {"cell_angstrom": [10.5, 10.5, 29.0], "elements": "O O Si O Si Si Si O O O O Si O O O O O O O Si O Si O Si O Si Si O O Si O Si O O O O O Si O O Si O Si Si O O Si O O O O Si Si O O O Si O Si O O O O O O O O Si O Si Si O O O O O Hf O O Hf Hf Hf O O Hf O O O O O Hf O O Hf Hf Hf Hf O O O O O Hf O Hf O O O Hf O O O O O O O Hf Hf Hf Hf Hf O Hf Hf O O O O O O Hf O O Hf O O O Hf O O Hf O O O Ca O O Sr Sr O Ca O O Ca Ca O O O Ca Ca", "tags": "1010111001001001011010101001001001000011101110100000010011100111011000101121211111112112222112121211112112212112222211111121211111112111122111111111111111111111", "positions_angstrom": [[3.621, 1.273, 9.981], [4.858, 1.587, 7.641], [4.898, 6.672, 9.569], [4.294, 5.002, 6.72], [8.747, 1.074, 11.224], [6.418, 10.371, 12.864], [2.949, 5.578, 11.544], [9.667, 4.363, 6.124], [8.791, 8.791, 8.267], [8.449, 2.192, 15.182], [9.619, 6.216, 7.787], [8.195, 3.984, 6.745], [4.094, 5.503, 10.371], [8.882, 0.385, 5.173], [7.023, 5.058, 6.389], [9.736, 0.465, 12.347], [2.601, 3.229, 5.908], [4.859, 0.071, 12.484], [6.968, 8.867, 12.815], [2.325, 1.642, 6.009], [4.565, 5.086, 14.959], [7.65, 1.052, 6.018], [3.389, 7.562, 15.221], [9.894, 7.629, 8.524], [1.563, 1.279, 12.968], [5.708, 5.776, 6.976], [1.197, 8.036, 6.248], [3.297, 6.698, 12.642], [0.794, 8.129, 7.845], [0.125, 5.529, 6.694], [5.532, 7.701, 10.609], [8.999, 10.402, 8.273], [2.305, 1.253, 7.612], [7.758, 5.063, 10.798], [0.942, 1.291, 5.266], [7.701, 0.554, 7.57], [5.988, 5.991, 8.564], [3.509, 1.893, 8.519], [5.979, 3.691, 13.112], [10.009, 6.123, 12.391], [7.032, 1.57, 15.511], [0.524, 9.231, 5.395], [3.342, 5.968, 15.601], [0.65, 10.414, 13.022], [3.8, 2.661, 14.181], [8.339, 3.732, 8.342], [5.102, 3.607, 14.435], [3.242, 3.494, 8.528], [4.696, 9.592, 7.085], [5.389, 7.23, 6.315], [7.774, 2.646, 5.966], [4.857, 0.524, 6.383], [4.173, 8.086, 6.992], [10.198, 4.652, 10.038], [3.883, 7.493, 8.486], [3.593, 0.827, 5.4], [8.669, 4.058, 9.947], [10.432, 3.669, 14.367], [0.055, 5.984, 10.899], [1.544, 5.079, 7.354], [6.196, 0.616, 5.485], [8.806, 5.032, 16.644], [8.804, 2.677, 10.899], [9.871, 7.322, 10.111], [0.556, 6.672, 5.627], [9.09, 0.321, 9.821], [7.239, 0.829, 11.777], [10.387, 0.167, 5.753], [2.803, 8.039, 6.132], [2.924, 4.26, 7.123], [8.124, 6.37, 15.853], [10.269, 0.291, 7.363], [5.186, 2.728, 20.351], [8.721, 0.96, 20.972], [6.183, 4.54, 22.004], [7.472, 2.539, 19.423], [1.908, 6.286, 22.98], [5.076, 6.295, 20.483], [0.776, 1.52, 19.29], [3.428, 8.317, 17.278], [5.42, 5.979, 18.43], [10.367, 9.202, 16.49], [0.388, 9.686, 14.523], [8.663, 7.953, 21.002], [9.593, 1.037, 22.758], [6.901, 7.018, 16.786], [6.415, 4.276, 17.839], [6.181, 1.039, 22.011], [8.379, 2.787, 23.105], [3.238, 8.038, 22.942], [7.071, 6.292, 21.385], [4.866, 9.593, 16.584], [1.385, 9.244, 12.197], [1.908, 9.783, 22.984], [4.013, 8.055, 21.008], [7.071, 2.788, 21.386], [2.441, 2.968, 18.744], [8.377, 6.282, 23.101], [7.287, 6.088, 19.372], [1.161, 3.857, 17.421], [2.73, 8.31, 19.276], [1.177, 7.528, 17.166], [9.595, 4.538, 22.745], [5.19, 7.982, 18.496], [5.706, 2.502, 18.17], [3.234, 1.035, 22.931], [0.156, 2.779, 22.042], [7.542, 6.008, 14.404], [7.071, 9.789, 21.389], [8.588, 4.452, 20.931], [2.678, 6.275, 21.153], [8.376, 9.783, 23.111], [0.156, 6.285, 22.045], [0.155, 9.783, 22.054], [6.18, 8.039, 22.012], [0.868, 4.532, 23.818], [4.125, 4.546, 21.154], [4.184, 1.023, 21.153], [6.661, 9.192, 17.539], [10.238, 2.538, 16.163], [1.738, 3.051, 13.831], [10.038, 0.671, 16.914], [9.593, 8.038, 22.754], [0.366, 5.722, 16.846], [3.236, 4.539, 22.93], [1.876, 5.398, 15.256], [3.387, 1.072, 19.246], [2.584, 9.902, 21.122], [8.397, 9.22, 16.645], [1.56, 1.993, 15.538], [8.454, 4.465, 18.762], [5.062, 9.787, 20.658], [0.868, 1.038, 23.827], [9.257, 0.929, 18.903], [3.752, 6.16, 17.173], [2.644, 4.11, 12.188], [3.871, 2.561, 17.368], [1.907, 2.784, 22.978], [0.867, 8.032, 23.826], [7.424, 10.006, 19.259], [1.802, 10.254, 19.163], [2.708, 2.901, 21.048], [6.567, 0.494, 14.404], [10.399, 9.524, 18.83], [7.737, 7.369, 11.238], [9.336, 2.792, 17.995], [5.925, 2.807, 15.626], [3.453, 9.43, 10.878], [5.438, 7.232, 13.732], [3.749, 4.517, 19.14], [8.387, 4.286, 13.182], [9.627, 7.134, 15.742], [2.16, 9.948, 17.169], [3.5, 0.9, 15.797], [0.278, 7.4, 19.795], [6.757, 1.024, 17.075], [10.14, 5.64, 18.74], [1.641, 6.2, 10.765], [4.46, 2.319, 11.821], [1.239, 7.405, 13.57]]}, "structure_after_r2SCAN": {"cell_angstrom": [10.5, 10.5, 29.0], "elements": "O O Si O Si Si Si O O O O Si O O O O O O O Si O Si O Si O Si Si O O Si O Si O O O O O Si O O Si O Si Si O O Si O O O O Si Si O O O Si O Si O O O O O O O O Si O Si Si O O O O O Hf O O Hf Hf Hf O O Hf O O O O O Hf O O Hf Hf Hf Hf O O O O O Hf O Hf O O O Hf O O O O O O O Hf Hf Hf Hf Hf O Hf Hf O O O O O O Hf O O Hf O O O Hf O O Hf O O O Ca O O Sr Sr O Ca O O Ca Ca O O O Ca Ca", "tags": "1010111001001001011010101001001001000011101110100000010011100111011000101121211111112112222112121211112112212112222211111121211111112111122111111111111111111111", "positions_angstrom": [[3.601, 1.252, 9.96], [4.858, 1.587, 7.641], [4.954, 6.71, 9.573], [4.294, 5.002, 6.72], [8.633, 1.151, 11.132], [6.354, 10.462, 12.695], [2.887, 5.696, 11.329], [9.667, 4.363, 6.124], [8.791, 8.791, 8.267], [8.29, 2.522, 14.827], [9.619, 6.216, 7.787], [8.195, 3.984, 6.745], [4.132, 5.518, 10.304], [8.882, 0.385, 5.173], [7.023, 5.058, 6.389], [9.569, 0.611, 12.323], [2.601, 3.229, 5.908], [4.772, -0.038, 12.37], [7.061, 9.042, 12.772], [2.325, 1.642, 6.009], [4.447, 5.316, 14.602], [7.65, 1.052, 6.018], [3.217, 7.792, 14.854], [9.894, 7.629, 8.524], [1.477, 1.447, 12.674], [5.708, 5.776, 6.976], [1.197, 8.036, 6.248], [3.141, 6.901, 12.358], [0.794, 8.129, 7.845], [0.125, 5.529, 6.694], [5.575, 7.699, 10.656], [8.999, 10.402, 8.273], [2.305, 1.253, 7.612], [7.786, 5.135, 10.766], [0.942, 1.291, 5.266], [7.701, 0.554, 7.57], [5.988, 5.991, 8.564], [3.509, 1.893, 8.519], [5.9, 3.775, 12.896], [10.143, 6.184, 12.304], [6.923, 1.829, 15.22], [0.524, 9.231, 5.395], [3.209, 6.194, 15.233], [0.565, 10.586, 12.785], [3.689, 2.841, 13.928], [8.339, 3.732, 8.342], [4.97, 3.808, 14.177], [3.242, 3.494, 8.528], [4.696, 9.592, 7.085], [5.389, 7.23, 6.315], [7.774, 2.646, 5.966], [4.857, 0.524, 6.383], [4.173, 8.086, 6.992], [10.206, 4.639, 10.006], [3.883, 7.493, 8.486], [3.593, 0.827, 5.4], [8.66, 4.109, 9.915], [10.334, 3.869, 14.081], [0.089, 6.006, 10.786], [1.544, 5.079, 7.354], [6.196, 0.616, 5.485], [8.611, 5.328, 16.187], [8.725, 2.746, 10.866], [9.839, 7.338, 10.097], [0.556, 6.672, 5.627], [9.108, 0.379, 9.793], [7.075, 0.923, 11.55], [10.387, 0.167, 5.753], [2.803, 8.039, 6.132], [2.924, 4.26, 7.123], [7.976, 6.67, 15.366], [10.269, 0.291, 7.363], [5.021, 3.012, 19.947], [8.57, 1.249, 20.548], [6.03, 4.818, 21.577], [7.289, 2.791, 19.002], [1.755, 6.564, 22.554], [4.922, 6.565, 20.082], [0.616, 1.771, 18.844], [3.279, 8.565, 16.892], [5.257, 6.24, 18.04], [10.23, 9.415, 16.178], [0.399, 9.87, 14.278], [8.509, 8.219, 20.587], [9.44, 1.316, 22.332], [6.713, 7.291, 16.249], [6.256, 4.562, 17.454], [6.028, 1.318, 21.584], [8.226, 3.066, 22.678], [3.084, 8.316, 22.515], [6.918, 6.57, 20.959], [4.709, 9.844, 16.18], [1.222, 9.415, 11.903], [1.755, 10.062, 22.558], [3.878, 8.336, 20.601], [6.918, 3.067, 20.959], [2.274, 3.217, 18.342], [8.224, 6.56, 22.674], [7.138, 6.392, 18.942], [0.99, 4.107, 17.032], [2.6, 8.568, 18.874], [1.032, 7.728, 16.792], [9.442, 4.816, 22.319], [5.057, 8.24, 18.084], [5.546, 2.783, 17.757], [3.08, 1.314, 22.505], [0.003, 3.058, 21.616], [7.476, 6.312, 13.868], [6.918, 10.068, 20.962], [8.43, 4.724, 20.495], [2.512, 6.554, 20.726], [8.223, 10.062, 22.685], [0.002, 6.563, 21.618], [0.002, 10.062, 21.627], [6.027, 8.318, 21.586], [0.715, 4.811, 23.392], [3.972, 4.817, 20.736], [4.036, 1.297, 20.736], [6.509, 9.447, 17.13], [10.129, 2.759, 15.84], [1.617, 3.232, 13.534], [9.832, 0.901, 16.519], [9.44, 8.316, 22.328], [0.188, 5.956, 16.414], [3.082, 4.818, 22.504], [1.758, 5.603, 14.891], [3.229, 1.325, 18.841], [2.445, 10.168, 20.711], [8.259, 9.435, 16.31], [1.437, 2.185, 15.245], [8.282, 4.747, 18.335], [4.915, 10.065, 20.228], [0.715, 1.316, 23.401], [9.05, 1.179, 18.479], [3.606, 6.407, 16.797], [2.549, 4.26, 11.99], [3.705, 2.811, 16.979], [1.754, 3.063, 22.552], [0.714, 8.31, 23.399], [7.282, 10.249, 18.869], [1.642, 10.514, 18.777], [2.539, 3.174, 20.626], [6.442, 0.75, 14.149], [10.254, 9.757, 18.428], [7.89, 7.307, 11.559], [9.168, 3.063, 17.617], [5.785, 3.04, 15.403], [3.331, 9.406, 10.694], [5.255, 7.566, 13.381], [3.594, 4.779, 18.728], [8.25, 4.27, 13.037], [9.495, 7.414, 15.302], [1.997, 10.175, 16.796], [3.346, 1.081, 15.447], [0.217, 7.608, 19.378], [6.686, 1.26, 16.765], [9.966, 5.895, 18.299], [1.638, 6.245, 10.429], [4.453, 2.317, 11.698], [1.149, 7.638, 13.378]]}, "run_times": ["melt and quench of 2 cells with the learned potential PET-MAD, 64 runs (160 atoms): 1,913 to 5,039 s each on 4 vCPUs (AMD EPYC, Intel Xeon).", "r²SCAN relaxation, 128 runs (160 atoms): 140 to 830 s each on 16 vCPUs (AMD EPYC, Intel Xeon).", "HSE06 single point, 4 runs (160 atoms): 437 to 638 s each on 16 vCPUs (AMD EPYC)."]}